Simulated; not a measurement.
{"title": "Selective deposition: a molecule's loss from a full layer of MeSO₃H [methanesulfonic acid] on bare Cu(111), by H₂O [water]", "notation": "A star marks what is bound to the surface. Where an atom or a bond is called the face's, it may be the layer's.", "scope": "Only a few sorts of loss were searched, and “the by-product” is whatever leaves the layer. The co-reactant has to react within the layer. Any that splits elsewhere on the metal and diffuses in is left out. No other isomer of what leaves was searched.", "series": [{"series": "Selective deposition: a molecule's loss from a layer of MeSO₃H [methanesulfonic acid] on each surface, by H₂O [water]", "what_changes": "the surface"}, {"series": "Selective deposition: a molecule's loss from a layer of each inhibitor on bare Cu(111), by H₂O [water]", "what_changes": "the inhibitor"}, {"series": "Selective deposition: a molecule's loss from a layer of MeSO₃H [methanesulfonic acid] on bare Cu(111), by each co-reactant", "what_changes": "the co-reactant"}], "method": {"slab": "The slab was cut from the bulk crystal, with 4 atomic layers. The lowest 2 are held at the bulk's places. Its pattern was then repeated in a wider cell. It carries a layer of CH₃SO₃ from MeSO₃H, held by O–Cu bonds (MeSO₃H → CH₃SO₃* + ½ H₂), with 8 in the cell, or 5.4 per nm². Learned potentials proposed that packing, and it's full by our own criterion. For each sort of loss up to three molecules were tried, from the half that the potential finds better held (or the nearest pairs, for a disulfide), and the easiest is given. A weaker one may go sooner, and the last ones later. For this record DFT relaxed all but the 54 held atoms of the slab's 172 (Cu₁₀₈C₈H₂₄S₈O₂₄), in a periodic cell of 13.08 by 13.08 Å at 120° (1.48 nm²) that is 27.5 Å high.", "dft": "Plane-wave PAW DFT, with a cutoff of 540 eV (around which the plane waves fade out), a 2×2 mesh of k-points shifted from Γ by 0.5 and 0.5 of a step, Gaussian smearing of 0.2 eV and a dipole correction. Each gas is one molecule in a box, at the same cutoff. Structures were converged on r²SCAN+rVV10's own forces, to 0.03 eV/Å unless a doubt says otherwise, by our optimiser, in which a learned potential only chooses the next point. Each energy is then a single point with a search for lower electronic states, magnetic ones included. The values in optB88-vdW, rev-vdW-DF2 and RPBE are such single points on r²SCAN+rVV10's structures, and not those methods' own minima or saddles. RPBE has no dispersion term, so can put a state that dispersion binds, as it does a large adsorbed molecule, far too high.", "search_for_poses": "The bound state is the lowest unreacted one that the searches for reactions met, so only places near the reacting sites were tried.", "search_for_reactions": "The sorts of reaction were chosen by rule, from the molecule's groups and the face's sites. Each was searched with the potential PET-MAD (PET-MAD-S 1.6, learned from r²SCAN without spin), with D3(BJ) added, from many docked starts at a few sites of each kind, by climbing from half-made bonds and by driving them. DFT followed the likeliest paths of the likeliest sorts, going by their tops and by how firmly their products are held. A product is its own path's, and a lower one may lie at another site. A saddle has a negative curvature in DFT, and was followed down on both sides. No barrier was searched for between the gas, the bound state and a path's own start. A lower path, or another reaction altogether, may exist.", "warnings": "The optimiser's points go through the program's interface for dynamics, which can warn of a trajectory's energy whenever the search jumps to an unrelated structure. A real change of electronic state at a given structure shows against its single point, and is then listed as a doubt.", "states": "All of these are r²SCAN+rVV10's, unless a key names another method. An atom's number is its place in the cell, and a bonded neighbour is any atom within about 1.3 times the sum of the covalent radii, which at a saddle can be a mere contact. Energies count from the surface before the step, with any arriving gas far away. An imaginary wavenumber is from DFT's curvature along a direction that the optimiser's model gave, so its size is a lower limit. Where a molecule has no bound empty level, its LUMO is a state of its box. A d band's centre is taken from 10 eV below the Fermi level to 5 eV above. The dipole is the whole cell's, and is positive where its positive end is on top. Lists of vibrations hold the other atoms still, and so can give a smaller imaginary one. Positions are those of the molecule and the atoms that hold it, with the vacuum along +z."}, "known_errors": ["This method's transition states missed our check against measurements: r²SCAN+rVV10 put 18 of 19, mostly of small molecules on silicon and metals, lower against the gas than experiments do, and was off by 0.38 eV on average (76% of their mean size, or 3.7 decades in a rate at 250 °C), and rev-vdW-DF2 by 0.30 eV (59%). A second check judged r²SCAN+rVV10's mean errors by pass marks that we fixed beforehand. Its measurements are mostly of small molecules, and its desorptions mostly of weakly bound ones, near 200 K. The 55 free-energy barriers to desorption from metals were 22% off, mostly too high, which passes, but is no better than guessing one value for all (rev-vdW-DF2 was 30% off, mostly too low, and misses). Without Au and Ag r²SCAN+rVV10's error is 32%, which would miss. The 31 on bare oxides and graphite were 18% off, which passes (rev-vdW-DF2 was 29% off, and misses). The 20 prefactors of desorption were 1.5 decades off, mostly too high, which only just passes, but is no better than guessing one value for all. The 16 free-energy barriers to a first reaction on metals were 26% off, mostly too low, which misses (rev-vdW-DF2 was 26% off, mostly too low, and misses). The 14 free-energy barriers to a layer's decomposition on metals were 51% off, mostly too high, which misses, and is no better than guessing one value for all (rev-vdW-DF2 was 50% off, and misses). The worst was four times too high, in a perfect layer that left its fragments no free site, and 3 more layers gave no value. The 10 chances that a precursor reacts at a collision were 4.2 decades off, too high in 8, which misses, and is no better than guessing one value for all (rev-vdW-DF2 was 4.0 decades off, too high in 8, and misses). About half of those references are our estimates from the dose that saturates a face, whereas the calculation is for its best site. The 12 chances that H₂ or CH₄ reacts at a collision with a metal were 1.6 decades off, too high in 12, which passes (rev-vdW-DF2 was 1.0 decades off, too high in 10, and passes). The 43 full layers' densities were 27% off, which misses. On metals the outcome was right for 42 of 43 molecules that react on heating, and 18 of 27 that leave whole, which misses. Another 5 of its slowest cases hadn't ended. No rate was checked for a precursor of Mo, Ru or Hf, on a native oxide, or for any precursor on a layer.", "Outside the rates, energies are electronic ones, extrapolated to no smearing, with no zero-point, thermal or entropy terms and no spin–orbit coupling. They hold for this slab and coverage, and the slab's size wasn't varied for this case.", "The layer is one small, perfect patch, and its neighbours' rearranging adds noise to every energy. A molecule beside a gap, a step or an earlier loss may go much sooner. One that has made further bonds to the face or to its neighbours, which this layer leaves out, may go much later.", "These are calculated steps on ideal slabs, and no forecast of whether or where a film grows, even where the methods agree. A rule that we built on such steps called 22 of 50 published cases of selective deposition rightly (44%), where always saying “no selectivity” gets 25."], "doubts": ["Some of these results are doubtful; see the notes after them."], "binding": {"value": {"quantity": "adsorption energy, which is negative where it binds. With its sign turned it's the barrier to desorption, if none lies in the way of adsorption", "eV": {"r²SCAN+rVV10": -0.63, "optB88-vdW": -0.36, "rev-vdW-DF2": -0.32, "RPBE": 0.71}, "agreement": "The slab's 3 methods with dispersion agree on the sign, and span 0.31 eV, or 49% of r²SCAN+rVV10's value. RPBE, without dispersion, has the opposite sign to r²SCAN+rVV10."}, "held_by": "1 bond between its O and the face's Cu, 3 hydrogen bonds between its H and the face's O and 1 hydrogen bond between its H and the face's S", "shortest_distances_Å": {"its O to the face's Cu": 2.02, "its H to the face's O": 1.63, "its H to the face's S": 2.69}, "states": {"the surface alone": {"bonded_neighbours_Å": {"Cu99": "9 Cu at 2.51 to 2.56", "O169": "S166 1.48, Cu89 2.03"}, "bader_charges_e": {"Cu99": 0.18, "O169": -1.36}, "work_function_eV": 4.07, "d_band_centres_from_the_fermi_level_eV": {"Cu99": -2.61}, "dipole_e_Å": 0.71}, "the free molecule": {"bonded_neighbours_Å": {"O173": "H174 0.96, H175 0.96", "H174": "O173 0.96"}, "bader_charges_e": {"O173": -1.13, "H174": 0.57}, "homo_lumo_gap_eV": {"r²SCAN+rVV10": 7.22}}, "the bound molecule": {"bonded_neighbours_Å": {"Cu99": "O173 2.02, 9 Cu at 2.50 to 2.55", "O169": "S166 1.48, Cu89 2.05", "O173": "H175 0.98, H174 0.98, Cu99 2.02", "H174": "O173 0.98"}, "bader_charges_e": {"Cu99": 0.2, "O169": -1.39, "O173": -1.22, "H174": 0.65, "sum over the atoms from the gas": 0.07}, "work_function_eV": 3.92, "dipole_e_Å": 0.83}}, "vibrations": {"method": "r²SCAN+rVV10, harmonic, with imaginary wavenumbers written as negative", "moving_atoms": "H2O4", "zero_point_energy_less_the_reactants_eV": 0.13, "wavenumbers_per_cm": [3541, 3451, 1561, 997, 913, 906, 866, 854, 448, 421, 392, 383, 356, 333, 327, 300, 269, 214]}, "positions_Å": "Cu89 -5.83 5.02 12.11; Cu99 -3.65 6.27 12.18; S166 -7.38 5.10 14.63; O169 -5.97 5.04 14.16; O173 -3.70 6.12 14.20; H174 -4.62 5.90 14.44; H175 -3.16 5.37 14.51"}, "reactions": [{"sort": "the group's replacement by the co-reactant", "equation": "CH₃O₃S* + H₂O → MeSO₃H + OH*", "reacting_bonds": {"where_the_path's_search_began": "at a Cu atom bonded to nine Cu and one O, for the second molecule that was tried", "bonds_to_form": ["H174–O128"], "bonds_to_break": ["O173–H174"], "pairs_that_the_search_drew_together": ["O173–Cu102"], "bonds_free_to_break_or_stay": ["O128–Cu102", "O129–Cu105"]}, "outcome": "One saddle was found on the path.", "doubts": ["Some of these results are doubtful; see the notes after them."], "values": [{"quantity": "barrier, from the bound molecule to the highest saddle", "eV": {"r²SCAN+rVV10": 0.77, "optB88-vdW": 0.55, "rev-vdW-DF2": 0.56, "RPBE": -0.09}, "agreement": "The slab's 3 methods with dispersion span 0.22 eV, or 29% of r²SCAN+rVV10's value. RPBE, without dispersion, has the opposite sign to r²SCAN+rVV10."}, {"quantity": "energy of the highest saddle, from the reactants apart", "eV": {"r²SCAN+rVV10": 0.15, "optB88-vdW": 0.19, "rev-vdW-DF2": 0.23, "RPBE": 0.62}, "agreement": "The slab's 3 methods with dispersion agree on the sign, and span 0.08 eV, or 53% of r²SCAN+rVV10's value. RPBE, without dispersion, has the same sign as r²SCAN+rVV10."}, {"quantity": "reaction energy with all the products on the surface, from the reactants apart"}, {"quantity": "reaction energy with the by-product in the gas, from the reactants apart"}, {"quantity": "desorption energy of the by-product, which includes the surface's relaxation afterwards, with no barrier searched for", "eV": {"r²SCAN+rVV10": 1.16, "optB88-vdW": 1.15, "rev-vdW-DF2": 0.91, "RPBE": -0.54}, "agreement": "The slab's 3 methods with dispersion agree on the sign, and span 0.25 eV, or 22% of r²SCAN+rVV10's value. RPBE, without dispersion, has the opposite sign to r²SCAN+rVV10."}], "states": [{"state": "the path's start", "is": "a minimum", "energy_eV": -0.32, "lengths_Å": {"H174–O128": 1.43, "O173–H174": 1.04, "O173–Cu102": 2.09, "O128–Cu102": 4.01, "O129–Cu105": 2.17}, "other_bonds_since_the_reactants": "Cu91–O151, Cu92–O152, Cu97–O173 and Cu101–O129 formed, and Cu92–O151 and Cu97–O152 parted"}, {"state": "the saddle", "is": "a saddle", "energy_eV": 0.15, "lengths_Å": {"H174–O128": 0.98, "O173–H174": 1.88, "O173–Cu102": 2.0, "O128–Cu102": 3.48, "O129–Cu105": 2.23}, "angles_deg": {"O173–H174–O128": 151, "Cu102–O128–H174": 27}, "imaginary_wavenumber_per_cm": 47, "bonded_neighbours_Å": {"Cu102": "O173 2.00, 9 Cu at 2.44 to 2.59", "Cu105": "O129 2.23, 9 Cu at 2.45 to 2.60", "O128": "H174 0.98, S126 1.56", "O129": "S126 1.46, Cu105 2.23", "O173": "H175 1.00, Cu97 1.97, Cu102 2.00, Cu98 2.04", "H174": "O128 0.98"}, "bader_charges_e": {"Cu102": 0.21, "Cu105": 0.19, "O128": -1.3, "O129": -1.39, "O173": -1.25, "H174": 0.65}, "work_function_eV": 3.93, "dipole_e_Å": 0.83, "other_bonds_since_the_reactants": "Cu91–O151, Cu92–O152, Cu97–O173 and Cu98–O173 formed, and Cu92–O151, Cu97–O152 and Cu98–O112 parted"}, {"state": "the path's end", "is": "a minimum", "energy_eV": -0.32, "lengths_Å": {"H174–O128": 1.0, "O173–H174": 2.74, "O173–Cu102": 1.96, "O128–Cu102": 3.82, "O129–Cu105": 2.25}, "bonded_neighbours_Å": {"Cu102": "O173 1.96, 9 Cu at 2.43 to 2.61", "Cu105": "9 Cu at 2.43 to 2.55", "O128": "H174 1.00, S126 1.56", "O129": "S126 1.45", "O173": "H175 0.98, Cu97 1.95, Cu102 1.96, Cu98 2.00", "H174": "O128 1.00"}, "bader_charges_e": {"Cu102": 0.27, "Cu105": 0.18, "O128": -1.33, "O129": -1.39, "O173": -1.23, "H174": 0.67}, "work_function_eV": 3.75, "dipole_e_Å": 0.97, "other_bonds_since_the_reactants": "Cu92–O152, Cu97–O173, Cu98–O173, Cu100–O143 and Cu104–O144 formed, and Cu92–O151, Cu97–O152 and Cu100–O144 parted"}, {"state": "the surface after the step", "is": "a minimum", "lengths_Å": {"O173–Cu102": 1.94}, "bonded_neighbours_Å": {"Cu102": "O173 1.94, 9 Cu at 2.41 to 2.63", "Cu105": "9 Cu at 2.41 to 2.53", "O173": "H175 0.98, Cu102 1.94, Cu97 1.96, Cu98 2.00"}, "bader_charges_e": {"Cu102": 0.24, "Cu105": 0.04, "O173": -1.22}, "work_function_eV": 3.9, "dipole_e_Å": 0.85, "other_bonds_since_the_reactants": "Cu92–O152, Cu97–O173, Cu98–O173, Cu100–O143 and Cu104–O144 formed, and Cu92–O151, Cu97–O152, Cu98–O112 and Cu100–O144 parted"}, {"state": "the leaving gas", "is": "a molecule of CH₄SO₃", "lengths_Å": {"H174–O128": 0.97}, "bonded_neighbours_Å": {"O128": "H174 0.97, S126 1.61", "O129": "S126 1.43", "H174": "O128 0.97"}, "bader_charges_e": {"O128": -1.24, "O129": -1.38, "H174": 0.62}, "homo_lumo_gap_eV": {"r²SCAN+rVV10": 7.47}}], "vibrations_at_its_top": {"method": "r²SCAN+rVV10, harmonic, with imaginary wavenumbers written as negative", "moving_atoms": "CH5O7S", "zero_point_energy_less_the_reactants_eV": 0.07, "wavenumbers_per_cm": [3421, 3202, 3173, 3066, 3044, 1451, 1433, 1344, 1308, 1157, 1111, 1095, 1014, 1004, 978, 930, 902, 868, 761, 738, 539, 516, 481, 463, 439, 392, 371, 360, 351, 337, 326, 322, 319, 310, 251, 239, 146, 104, 78, 66, 44, -59]}, "positions_Å": {"the saddle": "Cu97 0.69 11.29 12.10; Cu98 2.89 12.55 12.12; Cu102 2.92 9.98 12.08; Cu105 2.85 7.54 12.23; C125 3.16 7.73 16.87; S126 2.28 8.60 15.63; O127 1.01 9.00 16.13; O128 3.29 9.79 15.53; O129 2.27 7.88 14.35; H130 4.15 7.52 16.47; H131 2.62 6.83 17.11; H132 3.22 8.41 17.72; O173 2.12 11.20 13.44; H174 3.19 10.29 14.69; H175 2.09 11.66 14.32", "the surface after the step": "Cu97 0.68 11.30 12.11; Cu98 2.91 12.55 12.13; Cu102 2.93 9.93 12.16; Cu105 2.89 7.53 12.06; O173 2.15 11.20 13.40; H175 2.29 11.50 14.33"}, "notes_on_the_results": {"doubts": ["By the path's start, Cu91–O151 formed, and Cu92–O151 parted too. The energies include that.", "By the surface after the step, Cu100–O143 formed too. The energies include that."]}}], "notes_on_the_results": {"doubts": ["The layer is crowded, in that its weakest molecule gains 0.5 eV less than a lone one in r²SCAN+rVV10. Any one molecule's loss can relieve that, so a fast loss may only thin the layer.", "The face has rearranged under the bound molecule, in that 1 of its Cu–O bonds parted. The binding includes that, and no barrier to it was searched for."]}, "run_times": ["r²SCAN+rVV10 relaxation, with the learned potential PET-MAD choosing the steps, 6 runs (166 to 175 atoms): 185 to 1,372 s each on 16 vCPUs (AMD EPYC, Intel Xeon).", "r²SCAN+rVV10 single point, with a search for lower electronic states, 9 runs (166 to 175 atoms): 1,216 to 2,711 s each on 16 vCPUs (AMD EPYC, Intel Xeon).", "r²SCAN+rVV10 relaxation of a molecule in the DFT code, with the learned potential PET-MAD choosing the steps, 2 runs (3 to 9 atoms): 14 to 47 s each on 8 vCPUs (AMD EPYC, Intel Xeon).", "r²SCAN+rVV10 single point of a molecule in the DFT code, with a search for lower electronic states, 2 runs (3 to 9 atoms): 15 to 38 s each on 8 vCPUs (AMD EPYC, Intel Xeon).", "search for the step's paths with the learned potential PET-MAD and D3(BJ) (175 atoms): 6,617 s on 32 vCPUs (Intel Xeon).", "r²SCAN+rVV10 search for saddles and their ends in the DFT code, with the learned potential PET-MAD choosing the steps (175 atoms): 4,018 s on 16 vCPUs (AMD EPYC).", "anneals by molecular dynamics, and relaxations with a learned potential, and not DFT (166 atoms): 65 s on one shared H100.", "rev-vdW-DF2 single point of a molecule in the DFT code, with a search for lower electronic states, 2 runs (3 to 9 atoms): 9 to 15 s each on 8 vCPUs (AMD EPYC).", "optB88-vdW single point of a molecule in the DFT code, with a search for lower electronic states, 2 runs (3 to 9 atoms): 16 to 17 s each on 8 vCPUs (AMD EPYC).", "RPBE single point of a molecule in the DFT code, with a search for lower electronic states, 2 runs (3 to 9 atoms): 6 to 9 s each on 8 vCPUs (AMD EPYC).", "rev-vdW-DF2 single point, with a search for lower electronic states (172 atoms): 854 s on 16 vCPUs (Intel Xeon).", "optB88-vdW single point, with a search for lower electronic states (172 atoms): 601 s on 16 vCPUs (AMD EPYC).", "RPBE single point, with a search for lower electronic states (172 atoms): 590 s on 16 vCPUs (AMD EPYC).", "rev-vdW-DF2 single points on 4 structures in the DFT code, with a search for lower electronic states (175 atoms): 3,052 s on 16 vCPUs (AMD EPYC).", "optB88-vdW single points on 4 structures in the DFT code, with a search for lower electronic states (175 atoms): 7,730 s on 16 vCPUs (Intel Xeon).", "RPBE single points on 4 structures in the DFT code, with a search for lower electronic states (175 atoms): 9,155 s on 16 vCPUs (Intel Xeon).", "r²SCAN+rVV10 force constants by finite differences in the DFT code, 7 runs (166 to 175 atoms): 1,111 to 14,822 s each on 16 vCPUs (AMD EPYC, Intel Xeon).", "r²SCAN+rVV10 force constants by finite differences in the DFT code, 2 runs (3 to 9 atoms): 57 to 459 s each on 8 vCPUs (AMD EPYC, Intel Xeon)."]}